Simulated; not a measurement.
{"series": "Ions by the loss of X from Sn(NCO)X3, in the gas", "what_changes": "the ligand X", "about": "These values are gathered from the members' own records, and the series may have further members that aren't given here. A pair of members is compared in the methods that have both. The methods disagree on it if two put it in opposite orders, each by more than any stated margin, and it's otherwise too close to tell if one is within that margin. Signs are counted likewise. A percentage is null where the mean size is within the margin. Agreement between methods doesn't show that they're right.", "quantities": [{"quantity": "the threshold at 0 K of dissociative attachment, with the electron on what is lost, in eV", "methods_and_checks": ["A threshold is the least energy that an electron has to bring for the parts at rest, with no barrier or resonance calculated, and a negative one means that the step gives out energy. Single points in PySCF, in a triple-zeta basis with diffuse functions (quadruple zeta for CCSD(T)), on ωB97X-D3(BJ) structures, with a shared spin–orbit shift and, unless the value is vertical, zero-point energy. A member may never have been made. Each ion has the lowest form that any start reached. Other isomers weren't searched for, and may lie lower. Thresholds of attachment aren't checked against measurements."], "members": [{"member": "e⁻ + SnH3(NCO) → SnH2(NCO) + H⁻ (X = H)", "ωB97M-V": 2.39, "PBE0-D3(BJ)": 2.44, "r²SCAN-D4": 2.34, "B2GP-PLYP-D3(BJ)": 2.57, "CCSD(T)": 2.46}, {"member": "e⁻ + SnMe3(NCO) → SnMe2(NCO) + CH3⁻ (X = Me)", "ωB97M-V": 2.91, "PBE0-D3(BJ)": 2.93, "r²SCAN-D4": 2.78, "B2GP-PLYP-D3(BJ)": 2.94, "CCSD(T)": 2.95}, {"member": "e⁻ + SnCl3(NCO) → SnCl2(NCO) + Cl⁻ (X = Cl)", "ωB97M-V": 0.01, "PBE0-D3(BJ)": -0.01, "r²SCAN-D4": -0.09, "B2GP-PLYP-D3(BJ)": 0.02, "CCSD(T)": 0.11}], "agreement": {"margin": 0.05, "all methods": {"on_each_member's_sign": {"agree": 2, "disagree": 1}, "on_each_pair's_order": {"agree": 3, "disagree": 0}}, "PBE0-D3(BJ) against ωB97M-V": {"on_each_member's_sign": {"agree": 2, "disagree": 0, "too_close_to_tell": 1}, "on_each_pair's_order": {"agree": 3, "disagree": 0}, "mean_difference": 0.0167, "mean_absolute_difference_as_percent_of_the_mean_size": 1.7, "mean_absolute_difference_in_changes_between_members_as_percent_of_their_mean_size": 2.4}, "r²SCAN-D4 against ωB97M-V": {"on_each_member's_sign": {"agree": 2, "disagree": 0, "too_close_to_tell": 1}, "on_each_pair's_order": {"agree": 3, "disagree": 0}, "mean_difference": -0.0933, "mean_absolute_difference_as_percent_of_the_mean_size": 5.3, "mean_absolute_difference_in_changes_between_members_as_percent_of_their_mean_size": 2.8}, "B2GP-PLYP-D3(BJ) against ωB97M-V": {"on_each_member's_sign": {"agree": 2, "disagree": 0, "too_close_to_tell": 1}, "on_each_pair's_order": {"agree": 3, "disagree": 0}, "mean_difference": 0.0733, "mean_absolute_difference_as_percent_of_the_mean_size": 4.1, "mean_absolute_difference_in_changes_between_members_as_percent_of_their_mean_size": 5.9}, "CCSD(T) against ωB97M-V": {"on_each_member's_sign": {"agree": 2, "disagree": 0, "too_close_to_tell": 1}, "on_each_pair's_order": {"agree": 3, "disagree": 0}, "mean_difference": 0.07, "mean_absolute_difference_as_percent_of_the_mean_size": 4.0, "mean_absolute_difference_in_changes_between_members_as_percent_of_their_mean_size": 2.1}}}, {"quantity": "the threshold at 0 K of dissociative ionisation, in eV", "methods_and_checks": ["A threshold is the least energy that an electron has to bring for the parts at rest, with no barrier or resonance calculated, and a negative one means that the step gives out energy. Single points in PySCF, in a triple-zeta basis with diffuse functions (quadruple zeta for CCSD(T)), on ωB97X-D3(BJ) structures, with a shared spin–orbit shift and, unless the value is vertical, zero-point energy. A member may never have been made. Each ion has the lowest form that any start reached. Other isomers weren't searched for, and may lie lower. The check that follows covers only the members that are marked as within it. On 16 measured thresholds of dissociative ionisation (of halomethanes, three hydrides and three carbonyls), ωB97M-V is off by a mean of 0.25 eV (2.1%), which passes the limit of 3% that was set beforehand, as do its trends."], "members": [{"member": "e⁻ + SnH3(NCO) → SnH2(NCO)⁺ + H + 2 e⁻ (X = H)", "ωB97M-V": 10.91, "PBE0-D3(BJ)": 10.81, "r²SCAN-D4": 10.88, "B2GP-PLYP-D3(BJ)": 10.83, "CCSD(T)": 10.96}, {"member": "e⁻ + SnMe3(NCO) → SnMe2(NCO)⁺ + CH3 + 2 e⁻ (X = Me)", "ωB97M-V": 9.92, "PBE0-D3(BJ)": 9.8, "r²SCAN-D4": 9.68, "B2GP-PLYP-D3(BJ)": 9.84, "CCSD(T)": 9.99}, {"member": "e⁻ + SnCl3(NCO) → SnCl2(NCO)⁺ + Cl + 2 e⁻ (X = Cl)", "ωB97M-V": 12.21, "PBE0-D3(BJ)": 12.15, "r²SCAN-D4": 12.21, "B2GP-PLYP-D3(BJ)": 12.15, "CCSD(T)": 12.22}], "agreement": {"margin": 0.05, "all methods": {"on_each_member's_sign": {"agree": 3, "disagree": 0}, "on_each_pair's_order": {"agree": 3, "disagree": 0}}, "PBE0-D3(BJ) against ωB97M-V": {"on_each_member's_sign": {"agree": 3, "disagree": 0}, "on_each_pair's_order": {"agree": 3, "disagree": 0}, "mean_difference": -0.0933, "mean_absolute_difference_as_percent_of_the_mean_size": 0.8, "mean_absolute_difference_in_changes_between_members_as_percent_of_their_mean_size": 2.6}, "r²SCAN-D4 against ωB97M-V": {"on_each_member's_sign": {"agree": 3, "disagree": 0}, "on_each_pair's_order": {"agree": 3, "disagree": 0}, "mean_difference": -0.09, "mean_absolute_difference_as_percent_of_the_mean_size": 0.8, "mean_absolute_difference_in_changes_between_members_as_percent_of_their_mean_size": 10.5}, "B2GP-PLYP-D3(BJ) against ωB97M-V": {"on_each_member's_sign": {"agree": 3, "disagree": 0}, "on_each_pair's_order": {"agree": 3, "disagree": 0}, "mean_difference": -0.0733, "mean_absolute_difference_as_percent_of_the_mean_size": 0.7, "mean_absolute_difference_in_changes_between_members_as_percent_of_their_mean_size": 0.9}, "CCSD(T) against ωB97M-V": {"on_each_member's_sign": {"agree": 3, "disagree": 0}, "on_each_pair's_order": {"agree": 3, "disagree": 0}, "mean_difference": 0.0433, "mean_absolute_difference_as_percent_of_the_mean_size": 0.4, "mean_absolute_difference_in_changes_between_members_as_percent_of_their_mean_size": 2.6}}}, {"quantity": "the threshold at 0 K of dissociative attachment, with the electron on what remains, in eV", "methods_and_checks": ["A threshold is the least energy that an electron has to bring for the parts at rest, with no barrier or resonance calculated, and a negative one means that the step gives out energy. Single points in PySCF, in a triple-zeta basis with diffuse functions (quadruple zeta for CCSD(T)), on ωB97X-D3(BJ) structures, with a shared spin–orbit shift and, unless the value is vertical, zero-point energy. A member may never have been made. Each ion has the lowest form that any start reached. Other isomers weren't searched for, and may lie lower. Thresholds of attachment aren't checked against measurements."], "members": [{"member": "e⁻ + SnH3(NCO) → SnH2(NCO)⁻ + H (X = H)", "ωB97M-V": 0.47, "PBE0-D3(BJ)": 0.42, "r²SCAN-D4": 0.43, "B2GP-PLYP-D3(BJ)": 0.4, "CCSD(T)": 0.44}, {"member": "e⁻ + SnMe3(NCO) → SnMe2(NCO)⁻ + CH3 (X = Me)", "ωB97M-V": 0.53, "PBE0-D3(BJ)": 0.53, "r²SCAN-D4": 0.32, "B2GP-PLYP-D3(BJ)": 0.44, "CCSD(T)": 0.48}, {"member": "e⁻ + SnCl3(NCO) → SnCl2(NCO)⁻ + Cl (X = Cl)", "ωB97M-V": -0.6, "PBE0-D3(BJ)": -0.57, "r²SCAN-D4": -0.57, "B2GP-PLYP-D3(BJ)": -0.71, "CCSD(T)": -0.62}], "agreement": {"margin": 0.05, "all methods": {"on_each_member's_sign": {"agree": 3, "disagree": 0}, "on_each_pair's_order": {"agree": 2, "disagree": 1}}, "PBE0-D3(BJ) against ωB97M-V": {"on_each_member's_sign": {"agree": 3, "disagree": 0}, "on_each_pair's_order": {"agree": 3, "disagree": 0}, "mean_difference": -0.00667, "mean_absolute_difference_as_percent_of_the_mean_size": 5.0, "mean_absolute_difference_in_changes_between_members_as_percent_of_their_mean_size": 7.1}, "r²SCAN-D4 against ωB97M-V": {"on_each_member's_sign": {"agree": 3, "disagree": 0}, "on_each_pair's_order": {"agree": 2, "disagree": 1}, "mean_difference": -0.0733, "mean_absolute_difference_as_percent_of_the_mean_size": 17.5, "mean_absolute_difference_in_changes_between_members_as_percent_of_their_mean_size": 21.2}, "B2GP-PLYP-D3(BJ) against ωB97M-V": {"on_each_member's_sign": {"agree": 3, "disagree": 0}, "on_each_pair's_order": {"agree": 2, "disagree": 0, "too_close_to_tell": 1}, "mean_difference": -0.09, "mean_absolute_difference_as_percent_of_the_mean_size": 16.9, "mean_absolute_difference_in_changes_between_members_as_percent_of_their_mean_size": 3.5}, "CCSD(T) against ωB97M-V": {"on_each_member's_sign": {"agree": 3, "disagree": 0}, "on_each_pair's_order": {"agree": 2, "disagree": 0, "too_close_to_tell": 1}, "mean_difference": -0.0333, "mean_absolute_difference_as_percent_of_the_mean_size": 6.3, "mean_absolute_difference_in_changes_between_members_as_percent_of_their_mean_size": 2.7}}}]}